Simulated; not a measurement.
{"material": "amorphous Sn₇₉In₂₁ oxide", "nominal_atomic_percent": {"In": 7.25, "O": 65.46, "Sn": 27.29}, "how_its_cells_were_made": "The learned potential PET-MAD-S 1.6 cooled 6 melts of about 100 atoms (starting temperature 3300 to 3800 K) at 75 to 230 K/ps, with its pressure corrected to DFT's, to 45% of their starting temperature, and then to 300 K in a few ps. VASP, in r²SCAN+rVV10 without spin, then relaxed each glass's atoms and volume at 0 K. Springs kept the hot anions from pairing. So fast a quench leaves more disorder than a real glass has, and the composition may really crystallise or unmix.", "cell": "Number 2 of 6. One cell's values scatter about the glass's.", "atoms_in_the_cell": {"In": 6, "O": 63, "Sn": 27}, "structure": {"method": "A learned potential's quench, last relaxed in r²SCAN+rVV10 by our DFT code.", "cubic_cell_side_angstrom": 10.631, "positions_angstrom": {"In": [[5.42, 5.53, 3.84], [3.33, 8.09, 2.68], [3.59, 1.95, 3.61], [10.0, 6.45, 9.99], [2.34, 2.29, 6.76], [7.42, 6.58, 7.54]], "O": [[2.74, 7.43, 7.08], [6.36, 4.71, 2.12], [8.97, 6.12, 3.04], [2.76, 0.62, 8.14], [9.86, 0.83, 4.24], [0.57, 4.65, 9.11], [8.65, 3.21, 3.12], [7.25, 9.37, 4.56], [9.57, 0.07, 1.55], [2.94, 3.26, 10.34], [3.82, 5.7, 5.15], [4.26, 10.32, 2.97], [2.78, 3.26, 4.99], [3.23, 6.2, 9.98], [9.13, 10.1, 6.62], [7.62, 2.42, 0.6], [0.7, 1.04, 10.27], [6.87, 10.0, 1.28], [0.35, 5.92, 1.2], [0.18, 2.45, 6.64], [0.84, 8.34, 0.32], [0.85, 8.95, 5.7], [8.98, 4.43, 5.93], [8.87, 7.76, 0.84], [6.97, 1.04, 3.45], [4.96, 1.22, 5.06], [6.52, 0.68, 7.36], [3.3, 9.07, 9.04], [0.34, 4.0, 3.86], [8.55, 8.01, 8.72], [9.48, 8.68, 3.46], [4.41, 8.22, 4.48], [6.5, 7.14, 10.55], [5.14, 1.31, 9.87], [2.69, 3.72, 2.22], [9.0, 2.56, 8.88], [8.56, 4.97, 0.53], [4.45, 2.11, 7.28], [8.97, 7.23, 6.17], [8.58, 0.06, 9.56], [5.37, 6.86, 8.05], [1.6, 6.7, 3.47], [8.54, 5.23, 8.62], [0.38, 7.04, 8.29], [6.02, 3.58, 4.48], [1.71, 1.33, 2.93], [2.33, 0.43, 5.49], [2.95, 0.44, 0.6], [5.89, 9.33, 9.31], [6.38, 3.57, 8.03], [6.59, 7.25, 3.06], [4.25, 8.74, 0.89], [8.09, 2.0, 6.01], [5.45, 4.35, 10.33], [6.45, 6.6, 5.62], [1.09, 5.17, 6.44], [3.2, 4.22, 7.82], [1.5, 9.18, 2.77], [4.95, 2.08, 1.93], [0.75, 9.69, 8.3], [4.51, 9.48, 6.62], [4.15, 6.19, 2.17], [10.58, 2.97, 1.04]], "Sn": [[7.66, 9.01, 10.3], [0.17, 7.72, 2.18], [1.83, 2.14, 1.05], [3.71, 4.8, 0.85], [10.08, 8.52, 7.26], [2.34, 9.55, 6.99], [1.94, 5.05, 4.6], [6.75, 2.79, 2.56], [9.61, 2.8, 4.9], [1.71, 9.91, 10.08], [4.94, 0.13, 1.07], [0.96, 10.46, 4.17], [9.42, 1.47, 0.17], [4.53, 7.25, 6.24], [9.95, 4.48, 2.19], [4.65, 7.72, 9.82], [2.04, 5.81, 8.18], [7.48, 3.84, 9.75], [6.14, 2.45, 6.17], [7.43, 6.35, 1.51], [4.82, 0.11, 8.28], [4.49, 3.18, 8.99], [8.39, 10.41, 3.08], [5.37, 10.0, 4.6], [8.48, 0.9, 7.69], [8.07, 7.45, 4.43], [10.11, 4.22, 7.51]]}}, "density": {"method": "The volume that VASP's r²SCAN+rVV10 gave after the learned potential's quench.", "known_error": "It was 4% from the measured density (root mean square) in 45 oxide glasses and dense films.", "g_per_cm3": 6.77}, "thermal_conductivity": {"method": "Calculated by the harmonic theory of Allen and Feldman, in r²SCAN+rVV10 without spin, by our plane-wave PAW DFT code. That relaxed the cell's atoms again at its volume, to 0.003 eV/Å, and found its force constants by perturbation theory, at 500 eV and Γ. They were interpolated to 4×4×4 wavevectors, with the long-ranged forces of the Born charges. A mode's diffusivity sums its couplings to the others by the heat flux, and we gave that sum's delta function a Gaussian's standard deviation of 1.1 meV, which is four spacings of the lower half of the modes. The modes have Bose–Einstein statistics, and the structure is frozen at every temperature. Anharmonicity, the long free paths of sound waves, any electrons' heat and a film's interfaces are left out.", "known_error": "It usually reads low, and it failed its check on films. For about 55 bulk oxide glasses at room temperature, it gave a median 0.8 of the measured value, and 0.65 to 1.1 for eight in ten. About a quarter of those were measured as diffusivities, which we multiplied by our own heat capacities. For 19 oxide and nitride films the median was 0.8 too, but that range was 0.5 to 1.6, and it predicted the changes between one laboratory's films no better than assuming none. In–Zn and In–Ga–Zn oxides read 0.45 to 0.75, and no oxide of Hf or Zr could be checked. Other temperatures are nearly unchecked, and the cold values can be much lower still, as Si₃N₄'s was at 100 K.", "at_300_k_w_per_m_k": 0.814, "along_x_y_and_z_at_300_k_w_per_m_k": [0.79, 0.795, 0.857], "by_temperature_w_per_m_k": {"100 K": 0.433, "150 K": 0.583, "200 K": 0.688, "250 K": 0.762, "300 K": 0.814, "400 K": 0.878, "500 K": 0.913, "600 K": 0.934}}, "dielectric_response": {"method": "Perturbation theory in r²SCAN+rVV10 by our DFT code, on a shifted 2×2×2 mesh, with the ions' part from the harmonic modes at Γ. One soft mode can dominate that part in a cell.", "known_error": "These weren't themselves checked against measurements. In 356 oxide cells both constants were a median 2% above those of a method in VASP, whose static constant erred by about 25% against measured oxides. That one was 1.6 to 1.8 times too high for five of nine films with much La or Zr, and only 0.4 to 0.6 of the four highest measured constants, those of Nb₂O₅, SrTa₂O₆, LaLuO₃ and a bismuth borate.", "electronic_dielectric_constant": 4.41, "static_dielectric_constant": 15.4, "mean_born_charges_e": {"In": 3.44, "O": -2.11, "Sn": 4.15}}, "notes_on_the_results": {"remarks": ["2 of the 6 melts showed Bragg peaks at first, and ended amorphous only when cooled again, faster."]}, "run_times": ["r²SCAN+rVV10 relaxation, perturbation theory with a field and Allen–Feldman sums in our DFT code (96 atoms): 551 s on 16 vCPUs (AMD EPYC)."]}